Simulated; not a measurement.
{"formula": "NiZnGa2", "space_group": "Cmcm", "property": "relaxed structure and formation energy", "method": {"name": "r²SCAN", "program": "dft", "known_error": "On alloys and other crystals with few anions or none in our tests, it missed measured formation enthalpies by 0.05 eV per atom and volumes by 1.5% on average. Its competing phases and elements may have used any of our builds. Put on one zero, their energies agreed within 0.13 meV per atom in nine of ten, but about one magnetic run in fifty ended in another state."}, "notes": ["A learned potential took the relaxation's first steps, and DFT finished it. No distortion of lower symmetry was looked for, except any that an order of spins or orbitals brings, so the crystal may be unstable against one.", "The hull is built from a list of measured and predicted phases of these elements, in the same method. Most of those were relaxed by a learned potential and then loosely by DFT, which in a few left the potential's cell as it was.", "In our tests the cohesive energies of 22 transition metals missed by 0.4 eV per atom on average, and a compound carries its elements' errors in proportion.", "The states at the Fermi level are averaged over about 0.1 eV.", "The formation energy is relative to ferromagnetic fcc Ni, hcp Zn and α-Ga.", "Our list of phases has no other structure of this formula, so none was compared."], "structure": {"cell": {"a": 3.133, "b": 9.088, "c": 7.87}, "sites": [["Ni", "4c", 0, 0.2391, 0.25], ["Zn", "4c", 0, 0.9569, 0.25], ["Ga", "8f", 0, 0.3624, 0.5422]], "relaxed_in": "r²SCAN", "before_relaxation": {"source": "a calculated one from the Alexandria database", "space_group": "Cmcm", "cell": {"a": 3.188, "b": 9.235, "c": 7.964}, "sites": [["Ni", "4c", 0, 0.2386, 0.25], ["Zn", "4c", 0, 0.9557, 0.25], ["Ga", "8f", 0, 0.363, 0.5427]]}}, "values": {"formation_energy_eV_per_atom": -0.19, "energy_above_hull_meV_per_atom": 90, "cohesive_energy_eV_per_atom": 3.14, "band_gap_eV": 0.0, "states_at_fermi_level_per_eV_per_atom": 0.24, "unenhanced_sommerfeld_coefficient_mJ_per_K2_per_mol_of_atoms": 0.57, "density_g_per_cm3": 7.81, "volume_Å3_per_atom": 14.01, "magnetic_order": "none", "dimensions_of_bonding": 3, "is_polar": false, "nearest_neighbours_Å": {"Ni–Ga": 2.45, "Ni–Zn": 2.52}, "neighbours": {"Ni": "6 Ga (4 at 2.45 and 2 at 2.56 Å) and 3 Zn (2 at 2.52 and 1 at 2.56 Å)", "Zn": "3 Ni (2 at 2.52 and 1 at 2.56 Å), 8 Ga (4 at 2.80 and 4 at 2.91 Å) and 2 Zn at 3.13 Å", "Ga": "3 Ni (2 at 2.45 and 1 at 2.56 Å), 5 Ga (1 at 2.59, 2 at 2.66 and 2 at 3.13 Å) and 4 Zn (2 at 2.80 and 2 at 2.91 Å)"}, "shortest_distances_of_other_pairs_Å": {"Ni–Ni": 3.13}, "lowest_mixture_of_other_formulas": [{"formula": "Ni3Ga7", "space_group": "R-3m", "share_of_atoms": 0.714, "formation_energy_eV_per_atom": -0.337, "structure_is_from": "our own calculations"}, {"formula": "Ni3Zn22", "space_group": "C2/m", "share_of_atoms": 0.243, "formation_energy_eV_per_atom": -0.132, "structure_is_from": "the Materials Project"}, {"formula": "Ni2Zn11", "space_group": "I-43m", "share_of_atoms": 0.042, "formation_energy_eV_per_atom": -0.168, "structure_is_from": "the Materials Project"}], "energy_above_that_mixture_meV_per_atom": 90}, "notes_on_the_results": {"notes": ["No lower state came from starting with parallel spins."]}, "run_times": {"relaxation_and_ground_state": ["The learned potential PET-OMat, first guess at the structure, which DFT may not use (8 atoms): 9 s on 4 vCPUs (AMD EPYC).", "r²SCAN single point, 5 runs (8 atoms): from 9 s (288 k-points, spin-polarised, light settings) to 22 s (800 k-points) on 4 vCPUs (AMD EPYC), summing to 66 s.", "r²SCAN relaxation, 2 runs (8 atoms): 12 s (324 k-points, 6 steps) and 12 s (800 k-points, 5 steps) on 16 vCPUs (AMD EPYC).", "r²SCAN single point with band energies (8 atoms, 432 k-points, bands at 318 k-points): 9 s on 16 vCPUs (AMD EPYC).", "Together these used 14 vCPU-minutes."]}}